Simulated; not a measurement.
{"formula": "MgTiN2", "space_group": "R-3m", "property": "elastic stiffness", "method": {"name": "r²SCAN, from the stresses under strains of about 1% with the atoms relaxed, at 0 K", "program": "dft", "known_error": "In our tests of r²SCAN on semiconductors and insulators without moments, the bulk modulus was typically 6% from the measured one (167 crystals), and the shear modulus 4%, mostly too high (57)."}, "notes": ["The constants are the independent ones, in Voigt's notation, with x along a and y in the plane of a and b.", "The first three moduli are a polycrystal's, as Hill's means of Reuss's and Voigt's bounds, and they give the sound speeds and the Debye temperature. The hydrostatic bulk modulus is a single crystal's, in the limit of zero pressure. The minimum conductivity is Cahill's estimate of what vibrations alone would carry in the same solid fully disordered, at high temperature, and isn't the crystal's.", "An elastically stable crystal can still have unstable vibrations."], "caution": "The crystal's structure or ground state is in some doubt; see the notes after the results.", "structure": {"cell": {"a": 3.01, "c": 14.938}, "sites": [["Mg", "3a", 0, 0, 0], ["Ti", "3b", 0, 0, 0.5], ["N", "6c", 0, 0, 0.2431]], "relaxed_in": "r²SCAN", "starting_structure": "a calculated one from the Materials Project"}, "values": {"bulk_modulus_GPa": 218, "shear_modulus_GPa": 170, "young_modulus_GPa": 405, "poisson_ratio": 0.19, "elastically_stable": true, "elastic_constants_GPa": {"C11": 500, "C12": 107, "C13": 75.6, "C33": 448, "C44": 138, "C14": -21.7}, "density_g_per_cm3": 4.26, "hydrostatic_bulk_modulus_GPa": 217, "bulk_modulus_bounds_GPa": [217, 218], "shear_modulus_bounds_GPa": [166, 174], "universal_anisotropy_index": 0.24, "bulk_over_shear_modulus": 1.28, "young_moduli_along_x_y_z_GPa": [464, 464, 430], "linear_compressibilities_along_x_y_z_per_TPa": [1.43, 1.43, 1.75], "longitudinal_sound_speed_km_per_s": 10.2, "transverse_sound_speed_km_per_s": 6.32, "mean_sound_speed_km_per_s": 6.97, "debye_temperature_K": 971, "minimum_lattice_thermal_conductivity_W_per_m_K": 2.8}, "ground_state": {"method": "r²SCAN", "program": "dft", "energy_above_hull_meV_per_atom": 0, "magnetic_order": "none"}, "notes_on_the_results": {"notes": ["The remaining notes are on the crystal's structure and ground state.", "Learned potentials relaxed some other structures of this formula and put them higher, and DFT didn't calculate them, so one may still be lower.", "At its size, the gap in r²SCAN is typically 20 to 40% too narrow, by our tests, and can be under half the real one."]}, "run_times": {"this_property": ["r²SCAN relaxation in a fixed cell for the elastic constants, 4 runs (4 atoms, 1,372 k-points): from 10 s (3 steps) to 35 s (5 steps) on 16 vCPUs (AMD EPYC), summing to 74 s."]}}